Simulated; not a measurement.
{"formula": "(NH4)(N3)", "space_group": "Pmna", "property": "band gap", "method": {"name": "HSE06, without phonons or spin–orbit coupling, but for the values that name the coupling", "program": "dft", "known_error": "In our tests on crystals of molecules or rare-gas atoms, HSE06's gap was 2 to 4.6 eV narrower than our G₀W₀'s and 3.8 narrower than one measured band gap, though 0.3 above one edge of absorption."}, "notes": ["Coordinates of k are in the reciprocal axes of the conventional cell.", "The remaining notes are on the crystal's structure and ground state.", "r²SCAN makes azides too stable beside N₂. So an azide can seem stable though the real one would release energy by giving off N₂."], "values": {"band_gap_eV": 5.53, "gap_type": "indirect", "valence_top_at": "Γ", "conduction_bottom_at": "zone-boundary point k = (0, 0.5, 0)", "least_direct_gap_eV": 5.69, "least_direct_gap_at": "zone-boundary point k = (0, 0.5, 0)", "band_gap_with_spin_orbit_eV": 5.53}, "structure": {"cell": {"a": 8.833, "b": 3.68, "c": 8.565}, "sites": [["N", "2a", 0, 0, 0], ["N", "2b", 0.5, 0, 0], ["N", "4e", 0.133, 0, 0], ["N", "4g", 0.25, 0.4568, 0.25], ["N", "4h", 0, 0.1017, 0.63], ["H", "8i", 0.1632, 0.3815, 0.708], ["H", "8i", 0.2097, 0.2945, 0.1605]], "relaxed_in": "r²SCAN+rVV10", "starting_structure": "a measured one from the Crystallography Open Database"}, "ground_state": {"method": "r²SCAN+rVV10", "program": "dft", "energy_above_hull_meV_per_atom": 178, "band_gap_eV": 4.58, "magnetic_order": "none"}, "notes_on_the_results": {"notes": ["Spin–orbit coupling doesn't change the gap in r²SCAN on this structure, and so is taken not to change HSE06's.", "The remaining notes are on the crystal's structure and ground state.", "Its volume ends 5% smaller than in the measured structure from which it began. The calculation leaves out thermal and zero-point expansion."]}, "run_times": {"this_property": ["HSE06 single point with band energies (32 atoms, 45 k-points, bands at 7 k-points): 22 s on 16 vCPUs (Intel Xeon).", "r²SCAN single point (32 atoms, 32 k-points): 14 s on 4 vCPUs (Intel Xeon).", "r²SCAN single point (32 atoms, 126 k-points): 8 s on 16 vCPUs (Intel Xeon).", "r²SCAN single point with band energies (32 atoms, 32 k-points, bands at 49 k-points): 11 s on 16 vCPUs (Intel Xeon).", "r²SCAN single point with band energies (32 atoms, 32 k-points, bands at 8 k-points): 17 s on 4 vCPUs (Intel Xeon).", "r²SCAN+SOC single point with band energies (32 atoms, 32 k-points, with a search for the band edges over many further k-points): 20 s on 16 vCPUs (Intel Xeon).", "Together these used 18 vCPU-minutes.", "Of these, the runs added for a study of the band edges with spin–orbit coupling (methods run: r²SCAN, r²SCAN+SOC) used 12 vCPU-minutes.", "A calculation may also rest on runs that weren't added for it."]}}